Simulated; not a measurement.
{"film": "amorphous In–Mg oxide (In:Mg = 5:1)", "defect": "one H in an oxygen vacancy", "series": "Single H atoms in oxygen vacancies in amorphous In–Mg oxide (In:Mg = 5:1), from site to site", "method": "Plane-wave PAW DFT in our DFT code, at the one k-point (¼, ¼, ¼) and at the film's own fixed lattice. r²SCAN found the structures, with the middle of a smooth cutoff at 330 eV in the searches and then at 540 eV. HSE06, DD-PBE0 and HISS are single points at those structures, at 510 eV. DD-PBE0 has 1/ε∞ = 0.254 of exact exchange, by the film's calculated ε∞, and HISS is a double range-separated hybrid. An even number of electrons was relaxed without spin, and then tested for a lower magnetic state in r²SCAN, but in the hybrids only at saddles with a narrow gap. \"HSE06, relaxed\" is no single point, but has each structure converged again in HSE06. At each charge DFT relaxed starting structures about the site, and for a full shell that stayed there a learned potential proposed more. The lowest form at the site was taken, which needn't be the lowest in the cell. Where hops were searched, it then settled, step by step, into any lower minimum that it reaches with its electrons kept, either over less than 0.2 eV or, if that minimum is no hop away, by a way no higher than its lowest hop. Values are for the settled form unless they say otherwise. Only forms with the H on metal were searched, and a hydroxyl beside trapped electrons may lie lower, as one did by 1.1 eV in r²SCAN in a cell of amorphous SnO₂. Further electrons count as the defect's if a metal within 4.2 Å of the H has a good share of them, so their trap may be a new bond beside it. Some starts at −1 moved metals, an O or the H by 1 to 3 Å to make room for one, and how fast such a form arises is unknown. The learned potential followed up only the first round of those starts, and only where that gave a new or lower form. A formation energy has the Fermi level at the conduction edge, counts O from ½O₂ and H from ½H₂ at rest, and has Kumagai and Oba's correction for a charge's images. A level (q/q′) is the Fermi level at which those charges tie. Levels are counted from the same method's conduction edge in the perfect cell, with its atoms at rest, so a negative one is in the gap and a positive one in the band. That edge is at Γ, from a 2×2×2 mesh. Electrons that spread over more than a quarter of the atoms are the band's, and give no value. Atoms' shares and charges, lengths and harmonic wavenumbers are r²SCAN's. A free energy adds the ideal gas and three modes for each atom that comes or goes, and no other change in the film's vibrations or edges. To see whether the glass itself had relaxed, each full shell's form was undone, with any missing O put back in the best of up to 25 holes. A form one hop away wasn't, and may include such a gain. It's the end of one of the lowest few hops, and others may end lower. A metal counts as bonded to O and to H within 2.65 and 2.45 Å for In and 2.65 and 2.45 Å for Mg. A bond to O is broken or made if it passes that by 0.15 Å on both sides. Coordinates are in Å from the O, the vacant site, the H or the middle of two H.", "film's_making": "The film is modelled by 6 cubic and periodic cells of 145 atoms, with no surface and no hydrogen of their own. They're fully oxidised (In at +3, Mg at +2), so no cation dopes them, and they have no carriers. A learned potential cooled each from a melt, at 30 K/ps from 1,900 to 700 K, at no pressure. Its cations began mixed at random, and cells so small can't show whether they would separate. 2 more of this film's cells were dropped for beginning to crystallise. r²SCAN relaxed the cells to zero pressure, though a cube keeps a shear stress, mostly of 1 to 2 GPa, and aged them: it put a vacancy (neutral, and +2) or a proton at each O, or a hydride beside each metal atom, relaxed, undid that and relaxed again, and kept forms that were over 0.04 eV lower with no O–O or metal–metal bond. A wider search can still find lower ones. A sputtered or ALD film isn't made so, and its structure may differ.", "known_errors": "A random sample of defects was repeated, across some tens of amorphous oxides of In or Sn with various other cations. At the same structures, 34 r²SCAN levels differed in VASP by 0.03 eV, and 70 formation energies by 0.05 (root mean squares; 2 and 4% of the gap). From each method's conduction edge, 136 levels lay on average 0.53 eV higher in r²SCAN than in the RPA with G₀W₀'s edge, and 0.38 higher in HSE06 (20 and 14% of G₀W₀'s gap). DD-PBE0's and HISS's differed from the RPA's by 2 and 4% of it (root mean squares), though their gaps are 19 and 23% wider. None of those was a one-electron level, or that of a hydroxyl's own search. The following tests are of the same methods in amorphous In–Ga–Zn oxides, and not in this film. At 34 sites r²SCAN's search was repeated with twice the effort and another seed. Of their 60 forms, 49 kept their energy within 0.05 eV. Seven came out lower, by up to 0.4 eV (about 30% of r²SCAN's gap), and four higher, by up to 0.75. Forms in five compositions were relaxed again in cells eight times as large, in r²SCAN at the lower cutoff and with no new search. Some bare vacancies then gave their electrons to the band, and fell by 0.4 to 1.5 eV (30% of r²SCAN's gap or more), so the small cell can hold forms that a film wouldn't. They were all three neutral ones whose filled level lay within 0.3 eV of the conduction edge, three of 13 from there to 0.7, and seven of nine at +1 within 0.6, but none of 13 deeper forms. With electrons kept at the defect, 39 levels moved by 0.05 eV (root mean square; 4% of that gap), and 81 formation energies by 0.06, but 20 others, in which more than five atoms move over 0.5 Å, by 0.18 (15%). Those tests were made before starts that rearrange the film were added at −1. With about twice the starts, that form's energy then stayed within 0.05 eV at 11 of 16 sites, fell at two, by up to 0.7 eV (about half of r²SCAN's gap), and rose at three, by up to 0.5. In cells eight times as large, 20 forms with two electrons trapped beside one H were relaxed again too. Five of the nine whose filled level lay over r²SCAN's conduction edge or within 0.3 eV of it gave them to the band, but none of 11 deeper ones. With their electrons kept, their levels moved by 0.05 eV (root mean square; 3% of r²SCAN's gap).", "lab_check": "Nothing that this method gives for defects in this film has been checked against measurements. Against six measured amorphous oxides with Sn or Mg, HSE06's gaps were on average 31% too narrow, and HISS's and DD-PBE0's 12 and 15% off (root mean squares). What follows is of the same method in oxides of In, Ga and Zn alone. We found no measured thermodynamic level or formation energy of this defect in an amorphous film, so those and their trends with composition are unchecked. In crystalline ZnO, r²SCAN makes H on an O site a shallow donor, as is observed. Five of hydrogen's harmonic wavenumbers in crystalline ZnO and In₂O₃ were 5.3% from measured ones in r²SCAN (root mean square, with the stretches' anharmonicity taken out), which just misses our bar of 5%. This defect's two were 8% low and 5% high. HSE06's gap of amorphous InGaZnO₄ is 21% under measured ones, and DD-PBE0's and HISS's are 8 to 9% over.", "cell": {"atoms": "In50 Mg10 O85", "side_Å": 12.32, "film's_density_g/cm³": 6.47}, "site": "cell 3, site 125 (In3Mg), an O that was chosen at random, apart from its cell's others", "that_O_in_the_perfect_film": {"its_metals_(and_how_many_O_each_has)": "Mg at 2.05 Å (5 O), In at 2.07 Å (5 O), In at 2.32 Å (6 O), In at 2.35 Å (6 O)", "Bader_charge_e": -1.37, "electron's_potential_energy_over_the_mean_at_O_eV": 0.09, "atoms_within_3.5_Å_xyz": "O 0.00 0.00 0.00; Mg -0.69 1.87 0.45; In -0.86 -1.76 -0.68; In -0.03 -0.75 2.19; In 2.29 0.19 -0.51; O 0.28 1.30 2.48; O 0.15 -1.08 -2.61; O 2.27 -0.70 1.58; O -0.02 -2.64 1.12; In -0.08 1.00 -2.71; O -0.33 2.60 -1.40; O 2.19 2.17 0.27; O -2.67 1.57 -0.07; O 2.40 -1.80 -1.20; O -2.18 -0.22 2.40; O 2.09 1.26 -2.42; O -3.08 -1.56 -0.36"}, "cell's_gap_eV": {"r²SCAN": 1.24, "HSE06": 2.15, "DD-PBE0": 2.88, "HISS": 3.07, "HSE06, relaxed": 2.15}, "calculated_static_permittivity_in_the_correction": 14.6, "charges": [{"charge": "+1", "starting_structures": "28", "hydrogen_is": "H on metal", "hydrogen": [{"nearest_O_Å": 2.713, "its_metals": "In at 1.78 Å (4 O), Mg at 2.15 Å (4 O)", "Bader_charge_e": -0.48}], "from_the_chosen_site_Å": 0.42, "film's_change": {"furthest_move": "In by 0.47 Å", "bonds_made": "1 In–O"}, "atoms_within_3.5_Å_xyz": "H 0.00 0.00 0.00; In -0.51 -1.64 -0.45; Mg -0.33 2.05 0.55; O 0.62 -0.95 -2.46; O 0.64 1.35 2.35; O 0.43 -2.42 1.37; O -2.26 1.68 0.03; In 0.48 -0.71 2.72; O 0.12 2.63 -1.31; In 0.37 1.11 -2.71; O -1.76 -0.18 2.48; O -2.72 -1.47 -0.24; O 2.68 -0.52 1.49; In 3.10 0.40 -0.58; In -3.27 0.09 1.12; O -1.65 0.49 -3.03; O 2.64 2.27 0.24", "H's_wavenumbers_cm⁻¹": [1613, 663, 596], "formation_energy_eV": {"r²SCAN": 2.76, "HSE06": 2.69, "DD-PBE0": 3.02, "HISS": 3.33, "HSE06, relaxed": 2.69}, "of_which_the_images'_correction_in_r²SCAN_eV": 0.09, "to_add_for_a_free_energy_eV": {"for its O, against 0.2 bar of O₂": {"100 °C": -0.38}, "for its H, against 0.05 bar of H₂": {"100 °C": 0.29, "250 °C": 0.41}, "note": "Those two gases can't be in equilibrium together. In H₂, water sets a far lower potential for O, which wasn't calculated."}}, {"charge": "0", "starting_structures": "3, of which 3 gave electrons to the conduction band", "no_form": "r²SCAN found none here, and the hybrids weren't tried."}, {"charge": "−1", "starting_structures": "76, of which 58 gave electrons to the conduction band, 4 trapped their charge elsewhere in the film and 1 went to another place or bonding", "hydrogen_is": "H on metal", "hydrogen": [{"nearest_O_Å": 2.391, "its_metals": "In at 1.83 Å (5 O), Mg at 2.22 Å (5 O), In at 2.44 Å (5 O)", "Bader_charge_e": -0.52}], "trapped_electrons": {"of_the_highest_filled_level": "In with 4 O has 17% (and gains 0.65 e), In with 4 O has 13% (and gains 0.46 e)", "closest_of_those_metals": "In–In at 2.86 Å, against 3.83 in the perfect film"}, "from_the_chosen_site_Å": 0.89, "film's_change": {"furthest_move": "O by 1.79 Å", "move_over_0.5_Å": "2 O and 1 In", "bonds_broken": "3 In–O", "bonds_made": "4 In–O and 1 Mg–O"}, "atoms_within_3.5_Å_xyz": "H 0.00 0.00 0.00; In 1.82 -0.08 -0.10; Mg -1.35 1.43 1.03; O -1.78 -0.62 1.48; O -0.63 -1.39 -1.88; In -0.69 0.68 -2.24; O -0.97 2.23 -0.86; In -1.56 -2.09 0.06; O 1.72 1.91 0.72; O 1.49 1.00 -2.07; O 1.64 -1.07 2.05; O 1.82 -2.07 -0.87; O -0.30 0.98 2.98; In 1.09 2.91 -1.00; In -0.38 -1.16 3.06", "H's_wavenumbers_cm⁻¹": [1517, 836, 770], "trapped_electrons'_Kohn–Sham_level_eV": {"r²SCAN": -0.25, "HSE06": -0.81, "DD-PBE0": -1.5, "HISS": -1.37, "HSE06, relaxed": -0.94}, "formation_energy_eV": {"r²SCAN": 5.04, "HSE06": 4.68, "DD-PBE0": 4.38, "HISS": 4.76, "HSE06, relaxed": 4.61}, "of_which_the_images'_correction_in_r²SCAN_eV": 0.07, "to_add_for_a_free_energy_eV": {"for its O, against 0.2 bar of O₂": {"100 °C": -0.38}, "for its H, against 0.05 bar of H₂": {"100 °C": 0.31}, "note": "Those two gases can't be in equilibrium together. In H₂, water sets a far lower potential for O, which wasn't calculated."}}], "level_(+1/−1)_from_the_conduction_edge_eV": {"r²SCAN": 1.14, "HSE06": 0.99, "DD-PBE0": 0.68, "HISS": 0.71, "HSE06, relaxed": 0.96}, "stable_charge_at_the_conduction_edge,_before_any_hop": {"r²SCAN": "+1", "HSE06": "+1", "DD-PBE0": "+1", "HISS": "+1", "HSE06, relaxed": "+1"}, "those_methods_agree_on_it": true, "formation_energy_of_this_site's_vacancy_with_no_H,_before_any_settling_elsewhere,_by_charge_eV": {"+2": {"r²SCAN": 2.36, "HSE06": 2.25, "DD-PBE0": 2.9, "HISS": 3.15, "HSE06, relaxed": 2.32}, "0": {"r²SCAN": 3.57, "HSE06": 3.4, "DD-PBE0": 3.45, "HISS": 4.04, "HSE06, relaxed": 3.31}}, "energy_of_filling_it_from_H₂,_for_each_H,_with_electrons_at_the_conduction_edge_eV": {"from charge 0 to +1": {"r²SCAN": -0.81, "HSE06": -0.71, "DD-PBE0": -0.44, "HISS": -0.7, "HSE06, relaxed": -0.62}, "from charge +2 to +1": {"r²SCAN": 0.39, "HSE06": 0.44, "DD-PBE0": 0.12, "HISS": 0.19, "HSE06, relaxed": 0.36}}, "notes": ["At charge −1, in r²SCAN, the highest filled level lies over the conduction edge or within 0.3 eV of it, so in a larger cell the band may take its electrons.", "At charge −1, a start whose charge was trapped further off, and so doesn't count as this defect's, lay 0.6 eV lower in the search."], "note_on_the_runs": "A run of rough relaxations has up to four, with the time of all and the steps of the longest.", "run_times": ["rough r²SCAN relaxations of a search, in our DFT code, 34 runs (145 atoms): 102 to 1,424 s each on 4 vCPUs (AMD EPYC, Intel Xeon).", "relaxations with a learned potential, and not DFT, 2 runs (145 atoms): 3 to 10 s each on one shared H100.", "r²SCAN relaxation and single point, in our DFT code, 3 runs (145 atoms): 116 to 127 s each on 8 vCPUs (AMD EPYC).", "single points in HSE06, DD-PBE0, HISS, with the search for lower states, in our DFT code, 3 runs (145 atoms): 38 to 66 s each on one H100.", "HSE06 relaxation and single point, in our DFT code, 3 runs (145 atoms): 22 to 30 s each on one H100.", "r²SCAN force constants by finite differences, in our DFT code, 3 runs (145 atoms): 127 to 192 s each on 8 vCPUs (AMD EPYC).", "the molecule O₂ in each method, in our DFT code (2 atoms): 59 s on one H200.", "the molecule H₂ in each method, in our DFT code (2 atoms): 42 s on one H200.", "single points in r²SCAN, HSE06, DD-PBE0, HISS, with the search for lower states, in our DFT code (145 atoms): 125 s on one H100.", "single points in HSE06, with the search for lower states, in our DFT code (145 atoms): 32 s on one H100."]}